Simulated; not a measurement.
{"material": "amorphous SiO₂/largely crystalline HfO₂ with an oxide layer of 50% Ta and 50% Y", "family": "dipole layers between amorphous silica and largely crystalline hafnia", "design": {"dopant": "Y", "codopant": "Ta", "share": 50}, "added_cations_1e14_per_cm2": {"Ta": 3.63, "Y": 3.63}, "method": "Learned potentials made this structure. NEP89 quenched the two films, and PET-MAD relaxed them, and then, with every mass set to 25 u, melted the middle of the stack at 5000 K, held it at 3200 K for 4.5 ps, cooled it to 1400 K in 9 ps and then to 100 K, and relaxed it. r²SCAN at 500 eV (PAW, Γ point, dipole correction) then relaxed it for up to 12 steps, towards 0.12 eV/Å. Atoms tagged 0 stayed where the potentials put them, and those tagged 2 moved as one body. The undoped stacks' and crystalline oxides' values were calculated beforehand in the DFT code, with the same PAW files. A threshold shift is the vacuum step of a blank, which is the same stack with a layer of HfO₂, less this stack's.", "check_against_measurements": "This method missed its check: for six elements, differences between mean shifts were 0.32 V off, where 0.25 was allowed and predicting no change gives 0.44. That supports a large change's direction, and not its size. The other quantities are unchecked. Measured with Y alone, in other stacks: −0.14 V for 0.1 nm of its oxide, and −0.22 V for 0.7 nm (Zheng et al., IEEE Transactions on Electron Devices, 2022).", "limits": "There is no silicon channel, gate metal or fixed charge, and the layer was put at the interface by hand. The potentials have no explicit long-range electrostatics. PET-MAD's energies favour large dipoles more than r²SCAN's do, so it probably exaggerates differences between layers. The slab's free faces can set its gap. The melt's height is fixed by an assumed volume for each oxide, which the added thickness mostly repeats.", "note": "This is one small glass. Its step scatters from glass to glass by 0.6 to 1.2 V, depending on the layer, so only the mean of many is a prediction. A state's shares are as the DFT code divides it among the atoms, and another division would give other shares.", "zero_of_the_shifts": "The blank only adds HfO₂ to HfO₂, which should shift nothing, yet its vacuum step lies 0.26 ± 0.05 V from that of the stack with no layer, for an unknown cause. So the zero of these shifts is unsure by about that much, and those from the blank were mostly more negative than the measured ones. This layer's mean shift is negative from the blank and positive from the stack with no layer, so the calculation doesn't show which way it moves a threshold.", "threshold_shift_of_all_cells_V": {"mean": -0.255, "standard_error": 0.076, "cells": 125, "mean_from_the_stack_with_no_layer": 0.014}, "r2SCAN": {"vacuum_step_hafnia_less_silica_eV": -1.565, "slab_gap_eV": 4.251, "highest_filled_state_shares": {"O": 0.95, "Si": 0.0, "Hf": 0.04, "Y": 0.0, "Ta": 0.0}, "lowest_empty_state_shares": {"O": 0.36, "Si": 0.0, "Hf": 0.16, "Y": 0.03, "Ta": 0.44}, "threshold_shift_V": -0.434, "largest_force_left_eV_per_angstrom": 0.091, "dopants": {"Ta": {"effective_coordination_number": 4.83, "oxygen_bond_angstrom": 1.934, "share_of_its_oxygens_on_Si": 0.29, "share_of_its_oxygens_on_Hf": 0.52}, "Y": {"effective_coordination_number": 4.74, "oxygen_bond_angstrom": 2.231, "share_of_its_oxygens_on_Si": 0.28, "share_of_its_oxygens_on_Hf": 0.5}}, "Si_O_Si_bridges": 43, "oxygens_on_one_Si": 10, "O_O_bonds": 0}, "HSE06_on_that_structure": {"vacuum_step_hafnia_less_silica_eV": -1.679, "slab_gap_eV": 5.35}, "structure_from_the_learned_potentials": {"cell_angstrom": [10.5, 10.5, 29.0], "elements": "O O O O Si O O Si O O O Si O O Si O O Si O O O O O O O O O O Si O Si O Si O O Si O Si O O O O Si O Si O O Si O O Si Si Si O O Si O O O O O Si Si O Si Si O Si Si Si O O O O O O O O O O O Hf Hf O Hf Hf O O O O O O O O O O O O O Hf O Hf O Hf O O O Hf O O O O Hf O O O O O Hf O Hf O Hf Hf Hf Hf Hf Hf Hf Hf O O O Hf Hf O O Hf O O O Hf O Hf O Y O O O O O Ta O O Ta Y O O O O O O Ta O Y Y Ta O", "tags": "101111010100111100110011010010011000100010010101010101110000000101001001112111112221212111222121222222121211122211112212112111112122122222221112111111111111111111111111", "positions_angstrom": [[0.965, 1.987, 9.564], [8.316, 8.392, 5.193], [5.856, 5.486, 11.491], [0.034, 1.508, 14.298], [0.762, 1.374, 12.822], [7.247, 4.91, 13.46], [6.318, 6.711, 5.015], [3.155, 4.646, 13.597], [1.421, 1.264, 5.269], [6.517, 0.568, 10.086], [6.534, 1.057, 5.694], [5.37, 5.598, 5.707], [4.802, 9.159, 10.081], [4.206, 5.165, 9.436], [8.924, 7.542, 10.579], [0.156, 2.6, 11.926], [9.181, 1.003, 5.335], [1.27, 0.757, 8.566], [7.788, 0.204, 12.516], [8.915, 1.385, 10.389], [0.269, 9.429, 5.47], [5.67, 9.144, 5.502], [8.029, 7.041, 11.829], [3.218, 7.499, 8.783], [2.613, 5.385, 7.31], [3.833, 6.995, 11.276], [7.86, 4.992, 7.871], [8.038, 2.604, 7.052], [4.306, 5.472, 11.03], [3.978, 0.631, 5.47], [2.709, 4.539, 5.926], [9.205, 6.279, 9.654], [3.54, 8.163, 10.231], [3.137, 3.019, 6.223], [5.168, 0.045, 7.767], [8.206, 8.943, 8.094], [0.983, 9.897, 9.386], [0.126, 0.5, 5.852], [1.202, 4.577, 5.333], [2.591, 0.856, 7.639], [1.867, 3.781, 14.144], [9.595, 8.329, 7.515], [6.825, 8.054, 5.776], [3.379, 4.522, 11.957], [2.78, 1.459, 6.138], [3.967, 1.032, 10.142], [8.992, 4.563, 5.531], [6.852, 6.21, 12.58], [10.44, 6.802, 5.541], [4.597, 4.101, 14.163], [10.389, 5.257, 6.014], [0.838, 9.396, 10.92], [3.793, 6.082, 8.15], [2.34, 1.314, 13.012], [9.531, 3.772, 9.749], [7.539, 1.13, 11.231], [3.939, 5.173, 5.038], [8.042, 10.459, 7.528], [7.034, 8.044, 7.405], [0.086, 0.824, 7.465], [4.993, 6.322, 7.107], [9.786, 8.22, 5.9], [7.77, 4.099, 6.521], [8.195, 8.716, 9.696], [9.235, 4.966, 8.74], [5.095, 0.174, 9.404], [6.305, 4.276, 5.863], [5.329, 0.082, 6.144], [10.139, 2.438, 10.397], [7.97, 1.132, 6.416], [10.423, 5.112, 7.648], [2.436, 9.007, 11.153], [10.129, 5.407, 18.264], [10.25, 3.474, 20.053], [5.839, 7.028, 23.931], [10.028, 7.133, 20.332], [2.401, 6.852, 16.93], [6.418, 10.008, 15.366], [2.506, 4.912, 19.088], [4.465, 8.821, 18.591], [8.602, 1.776, 22.169], [1.882, 8.773, 23.557], [4.468, 0.025, 22.458], [7.219, 0.067, 20.067], [9.715, 3.527, 22.458], [3.718, 3.52, 18.392], [5.88, 5.271, 21.975], [4.794, 6.873, 20.315], [7.294, 3.62, 20.22], [4.793, 3.496, 20.232], [8.281, 7.023, 23.983], [3.029, 0.024, 23.982], [3.353, 5.275, 22.17], [1.136, 8.749, 15.261], [0.588, 7.026, 23.929], [10.267, 3.309, 16.572], [5.839, 3.524, 23.933], [0.631, 8.773, 21.972], [3.029, 3.524, 23.985], [1.881, 5.274, 23.557], [8.28, 0.024, 23.982], [7.134, 8.773, 23.559], [2.041, 0.995, 16.066], [1.882, 1.772, 23.558], [3.882, 9.386, 14.394], [0.63, 5.275, 21.971], [9.879, 10.474, 20.314], [0.795, 8.824, 19.815], [7.206, 6.885, 19.87], [3.352, 1.776, 22.169], [8.604, 8.774, 22.168], [8.601, 5.275, 22.167], [9.041, 3.61, 18.278], [10.432, 1.173, 18.168], [7.149, 2.515, 14.893], [7.338, 8.909, 18.254], [8.28, 3.526, 23.985], [5.88, 1.766, 21.975], [3.603, 6.879, 18.458], [0.629, 1.765, 21.973], [2.84, 7.72, 15.219], [2.039, 7.253, 19.753], [7.132, 1.772, 23.559], [3.435, 0.159, 18.929], [0.609, 10.018, 16.623], [0.776, 5.546, 19.846], [0.754, 1.576, 19.909], [8.633, 10.493, 18.499], [4.467, 3.526, 22.462], [6.262, 1.836, 19.837], [3.029, 7.024, 23.983], [5.88, 8.772, 21.975], [2.0, 10.447, 20.367], [9.718, 0.025, 22.456], [7.132, 5.274, 23.56], [3.352, 8.774, 22.168], [0.589, 3.526, 23.927], [4.467, 7.026, 22.458], [5.84, 0.025, 23.931], [0.588, 0.025, 23.929], [4.858, 1.615, 18.143], [6.085, 8.757, 19.838], [2.477, 2.063, 19.065], [9.718, 7.025, 22.456], [2.9, 6.185, 13.997], [8.568, 7.041, 18.038], [4.778, 0.107, 20.39], [2.768, 3.426, 16.609], [4.98, 5.249, 18.286], [5.049, 1.531, 13.548], [7.567, 4.964, 18.182], [1.293, 2.753, 15.662], [7.683, 7.342, 15.995], [7.81, 1.908, 18.344], [6.216, 3.228, 13.508], [4.445, 0.663, 15.382], [9.118, 10.391, 16.381], [10.362, 8.13, 11.063], [6.126, 7.327, 13.531], [6.924, 2.553, 11.855], [10.053, 8.839, 18.182], [1.984, 9.526, 18.049], [6.261, 5.219, 19.802], [4.761, 7.534, 16.248], [3.903, 0.251, 12.175], [8.282, 0.69, 14.573], [6.224, 8.113, 15.272], [0.39, 10.479, 12.017]]}, "structure_after_r2SCAN": {"cell_angstrom": [10.5, 10.5, 29.0], "elements": "O O O O Si O O Si O O O Si O O Si O O Si O O O O O O O O O O Si O Si O Si O O Si O Si O O O O Si O Si O O Si O O Si Si Si O O Si O O O O O Si Si O Si Si O Si Si Si O O O O O O O O O O O Hf Hf O Hf Hf O O O O O O O O O O O O O Hf O Hf O Hf O O O Hf O O O O Hf O O O O O Hf O Hf O Hf Hf Hf Hf Hf Hf Hf Hf O O O Hf Hf O O Hf O O O Hf O Hf O Y O O O O O Ta O O Ta Y O O O O O O Ta O Y Y Ta O", "tags": "101111010100111100110011010010011000100010010101010101110000000101001001112111112221212111222121222222121211122211112212112111112122122222221112111111111111111111111111", "positions_angstrom": [[1.02, 2.028, 9.523], [8.316, 8.392, 5.193], [6.134, 5.458, 11.305], [0.408, 1.484, 14.221], [0.972, 1.396, 12.681], [7.541, 4.804, 13.297], [6.318, 6.711, 5.015], [3.505, 4.613, 13.443], [1.421, 1.264, 5.269], [6.603, 0.507, 10.048], [6.534, 1.057, 5.694], [5.37, 5.598, 5.707], [4.902, 9.116, 10.036], [4.329, 5.131, 9.349], [9.046, 7.559, 10.542], [0.154, 2.562, 11.879], [9.181, 1.003, 5.335], [1.27, 0.757, 8.566], [8.007, 0.115, 12.401], [9.042, 1.284, 10.239], [0.269, 9.429, 5.47], [5.67, 9.144, 5.502], [8.256, 7.036, 11.84], [3.218, 7.471, 8.808], [2.613, 5.385, 7.31], [4.077, 6.945, 11.218], [7.86, 4.992, 7.871], [8.038, 2.604, 7.052], [4.564, 5.436, 10.916], [3.978, 0.631, 5.47], [2.709, 4.539, 5.926], [9.26, 6.295, 9.613], [3.657, 8.115, 10.228], [3.137, 3.019, 6.223], [5.168, 0.045, 7.767], [8.206, 8.943, 8.094], [1.086, 9.902, 9.401], [0.126, 0.5, 5.852], [1.202, 4.577, 5.333], [2.591, 0.856, 7.639], [2.202, 3.798, 13.993], [9.595, 8.329, 7.515], [6.825, 8.054, 5.776], [3.692, 4.427, 11.822], [2.78, 1.459, 6.138], [4.052, 0.984, 10.153], [8.992, 4.563, 5.531], [7.089, 6.113, 12.465], [10.44, 6.802, 5.541], [4.943, 4.094, 14.027], [10.389, 5.257, 6.014], [0.98, 9.365, 10.916], [3.793, 6.082, 8.15], [2.549, 1.422, 12.725], [9.513, 3.764, 9.748], [7.696, 1.034, 11.128], [3.939, 5.173, 5.038], [8.042, 10.459, 7.528], [7.034, 8.044, 7.405], [0.086, 0.824, 7.465], [4.993, 6.322, 7.107], [9.786, 8.22, 5.9], [7.77, 4.099, 6.521], [8.257, 8.72, 9.698], [9.235, 4.966, 8.74], [5.16, 0.146, 9.391], [6.305, 4.276, 5.863], [5.329, 0.082, 6.144], [10.173, 2.43, 10.333], [7.97, 1.132, 6.416], [10.423, 5.112, 7.648], [2.556, 8.928, 11.165], [10.69, 5.297, 18.016], [10.906, 3.342, 19.766], [6.568, 6.906, 23.588], [10.719, 7.035, 20.01], [2.882, 6.699, 16.682], [6.918, 9.896, 15.199], [3.154, 4.777, 18.75], [5.102, 8.702, 18.341], [9.33, 1.654, 21.825], [2.61, 8.651, 23.214], [5.197, -0.098, 22.114], [7.893, -0.059, 19.752], [10.444, 3.404, 22.114], [4.352, 3.397, 18.048], [6.608, 5.149, 21.632], [5.483, 6.709, 19.954], [8.026, 3.516, 19.804], [5.515, 3.366, 19.864], [9.01, 6.9, 23.64], [3.758, -0.098, 23.638], [4.081, 5.152, 21.826], [1.607, 8.637, 14.923], [1.317, 6.904, 23.586], [10.85, 3.204, 16.436], [6.568, 3.402, 23.589], [1.36, 8.65, 21.629], [3.758, 3.402, 23.642], [2.61, 5.152, 23.214], [9.009, -0.099, 23.638], [7.862, 8.651, 23.215], [2.596, 0.878, 15.734], [2.61, 1.65, 23.214], [4.373, 9.351, 14.323], [1.358, 5.152, 21.628], [10.558, 10.352, 19.984], [1.462, 8.689, 19.47], [7.889, 6.77, 19.525], [4.081, 1.653, 21.825], [9.332, 8.651, 21.825], [9.33, 5.153, 21.824], [9.561, 3.553, 18.093], [11.119, 0.982, 17.834], [7.392, 2.34, 14.798], [7.965, 8.791, 17.918], [9.009, 3.403, 23.641], [6.608, 1.644, 21.632], [4.243, 6.759, 18.082], [1.358, 1.643, 21.63], [3.305, 7.652, 15.018], [2.71, 7.132, 19.423], [7.861, 1.65, 23.216], [4.068, 0.021, 18.622], [1.187, 9.926, 16.304], [1.441, 5.436, 19.516], [1.412, 1.466, 19.567], [9.284, 10.359, 18.193], [5.195, 3.403, 22.118], [6.925, 1.696, 19.482], [3.758, 6.901, 23.639], [6.609, 8.65, 21.631], [2.66, 10.313, 20.024], [10.447, -0.097, 22.113], [7.861, 5.152, 23.216], [4.081, 8.652, 21.824], [1.318, 3.404, 23.584], [5.196, 6.904, 22.115], [6.568, -0.097, 23.587], [1.317, -0.098, 23.586], [5.476, 1.449, 17.737], [6.752, 8.632, 19.51], [3.156, 1.953, 18.797], [10.446, 6.902, 22.112], [3.287, 6.164, 13.773], [9.198, 6.942, 17.648], [5.469, 0.028, 20.042], [3.4, 3.238, 16.301], [5.601, 5.118, 17.924], [5.275, 1.522, 13.43], [8.128, 4.906, 17.796], [1.804, 2.643, 15.45], [8.157, 7.216, 15.664], [8.446, 1.756, 17.999], [6.509, 3.136, 13.408], [5.05, 0.66, 15.346], [9.672, 10.235, 16.097], [10.492, 8.115, 11.013], [6.304, 7.185, 13.417], [7.167, 2.488, 11.736], [10.695, 8.704, 17.853], [2.658, 9.395, 17.654], [6.901, 5.126, 19.419], [5.247, 7.391, 16.132], [4.101, 0.181, 12.181], [8.689, 0.597, 14.413], [6.652, 8.013, 15.093], [0.541, 10.447, 12.019]]}, "run_times": ["melt and quench of 2 cells with the learned potential PET-MAD, 64 runs (168 atoms): 2,266 to 6,217 s each on 4 vCPUs (AMD EPYC, Intel Xeon).", "r²SCAN relaxation, 128 runs (168 atoms): 132 to 744 s each on 16 vCPUs (AMD EPYC, Intel Xeon).", "HSE06 single point, 4 runs (168 atoms): 416 to 631 s each on 16 vCPUs (AMD EPYC)."]}